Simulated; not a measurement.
{"material": "amorphous Al₀.₇Si₀.₃O₁.₆₅ on GaN", "family": "amorphous insulators on GaN and silicon carbide", "design": {"channel": "GaN", "host": "Al", "guest": "Si", "share": 0.3, "nitrogen": 0}, "what": "band alignment of amorphous Al₀.₇Si₀.₃O₁.₆₅ on GaN(0001)", "method": "The line-up is the mean of 10 stacks in r²SCAN, and the insulator's edges are the median of 6 vibrating cells in dielectric-dependent PBE0. All were quenched with the learned potential PET-MAD. The channel's edges are HSE06's, with spin–orbit coupling. The code is our DFT code, but for the channel's lattice and spin–orbit shift and the permittivity, which are VASP's. The interfaces are abrupt, with no interlayer. A stack has a gap if r²SCAN gives it over 0.3 eV at its one k-point. The others are averaged in, and the barriers are unsound if they are the majority. VASP is version 6.6.1, in our patched build r9 for the channel, and our patched build r10 for the permittivity. Stacks and cells of the glass are tested by their structures, with limits of our own, and those that fail are left out of the means. A stack fails if no chain of bonds leads through its insulator, if it holds a molecule of N₂, or if it partly crystallised. A cell of the glass fails for either of the last two reasons, and also counts as partly crystallised if neighbouring cations' bond-order vectors q₆ overlap by over 0.5 on average. One with a bond between two anions is also run in r²SCAN on 2×2×2 k-points, and fails unless it has a gap of at least 0.5 eV there. Any that fail several tests are counted under only one. The method's own check against measurements was made without these tests. PET-MAD gives forces in two ways, as the gradient of its energy and by a quicker direct prediction, which needn't agree with it. The glass alone was quenched with the gradient. The stacks, and the glasses in the method's own check against measurements, were quenched with the direct forces. On average, the middles of the stacks' films are 97% as dense as the glass. The optical permittivity is from r²SCAN in VASP.", "check_against_measurements": {"summary": "Barriers for holes were compared with 18 photoemission values from three groups, mostly of simple oxides on GaN. A change of insulator within one group's values was 0.63 eV off, against 1.03 eV for predicting no change, but among the metal oxides alone it was hardly better than predicting no change. Barriers for electrons failed the same check (1.6 eV off, no better than no change), and oxynitrides, the interface's own dipole and the other properties are unchecked.", "properties": {"barrier for holes": {"bar": "missed, with an error in a change of 0.63 eV, where 0.5 was allowed and predicting no change gives 1.03", "least_change_taken_as_resolved": "0.65 eV"}}, "failed": {"barrier for electrons": "an error in a change of 1.63 eV, against a bar of 0.50 and 1.60 for predicting no change"}}, "known_limit": "Against 12 measured cases on GaN and SiC, ten of this method's conduction edges were within about 0.8 eV, as often high as low. MgO's was about 3 eV too low, and that of an oxide of Al and Ti 1.5 eV too high. So a change in the barrier for electrons between insulators was no better than predicting none.", "caveats": ["By our own rule, a cell is partly crystallised if its cations' strongest Bragg peak is over half a perfect crystal's. Glassy ones have 0.15 to 0.4 of it, and some lie between.", "The hybrid's gaps of these glasses can miss those of real films by about 2 eV either way. Silica's is 9.9 eV against a measured 8.9 (Afanas'ev and Stesmans, 2000), and MgO's barriers on GaN are 2.3 eV for holes and 0.1 for electrons, against a measured 1.2 and 2.8 (Supardan and colleagues, 2019)."], "against_photoemission": "This very pair wasn't compared. In the check's Al₂O₃ on GaN, the insulator's conduction edge over the channel's valence edge is 0.13 eV above the median of 3 series of measurements (whose values span 0.8 eV), and the barrier for holes is within 0.1 eV of the median of 2 series of measurements (whose values span 0.8 eV). This design may miss by another amount.", "percent_of_stacks_with_a_gap": 100.0, "channel_gap_ev": 3.154, "values": {"electron_barrier_ev": 3.378, "hole_barrier_ev": 1.315, "insulator_gap_ev": 7.847, "density_g_cm3": 2.523, "optical_permittivity": 2.377}, "standard_errors_of_sampling": {"electron_barrier_ev": 0.14, "hole_barrier_ev": 0.187, "insulator_gap_ev": 0.149, "density_g_cm3": 0.023, "optical_permittivity": 0.01}, "tests_of_the_structures": {"stacks": {"calculated": 10, "passed": 10}, "cells_of_the_glass": {"calculated": 6, "passed": 6}}, "definitions": "The barrier for holes is the channel's valence edge less the insulator's, and that for electrons is the insulator's conduction edge less the channel's. By our own rule, the glass's valence edge passes over one filled level for every 20 anions, which in oxides usually puts it 0.2 to 0.7 eV under the highest, and with nitrogen can put it further. Its conduction edge passes over up to as many empty levels that are spread over fewer than ten atoms.", "run_times": ["r²SCAN and HSE06 on the channel's crystal in our DFT code (4 atoms): 11 s on 16 vCPUs (Intel Xeon).", "melt and quench of the insulator on the channel with PET-MAD, 10 runs (304 atoms): 1,506 to 1,748 s each on 16 vCPUs (AMD EPYC).", "r²SCAN relaxation of the stack in our DFT code, 10 runs (394 atoms): 277 to 868 s each on 16 vCPUs (AMD EPYC, Intel Xeon).", "melt, quench and vibrations of the glass with PET-MAD, on its energy's gradient, 6 runs (122 atoms): 3,114 to 6,176 s each on 4 vCPUs (AMD EPYC, Intel Xeon).", "r²SCAN relaxation of the glass in our DFT code, 6 runs (122 atoms): 150 to 490 s each on 16 vCPUs (AMD EPYC, Intel Xeon).", "levels of the glass in our DFT code, once with HSE06 and twice with dielectric-dependent PBE0, 6 runs (122 atoms): 171 to 415 s each on 16 vCPUs (AMD EPYC, Intel Xeon)."]}